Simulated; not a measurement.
{"formula": "La2O2S", "space_group": "P-3m1", "property": "relaxed structure and ground state", "method": {"name": "B3LYP", "program": "dft", "in_general": "The crystal is relaxed with density functional theory in a plane-wave PAW code, using B3LYP, a hybrid functional that was fitted to molecules, with a fifth of exact exchange, with spin. DFT starts from a learned potential's guess (PET-MAD or PET-OMat) where that lies near the starting structure, and from the starting structure too where the guess goes far. A few collinear magnetic orders are tried wherever a moment survives, and the relaxation keeps the starting symmetry unless such an order lowers it. All this is at 0 K, for perfectly ordered crystals, without zero-point energy, spin–orbit coupling, a Hubbard U or long-range dispersion forces. Here r²SCAN relaxes each crystal first and searches its magnetic orders. B3LYP then relaxes it again on a coarser k-mesh, and its energy is corrected to the usual mesh by the change that r²SCAN shows between the two. In HSE06, where we tested it, that leaves an error of about 2 meV per atom in an insulator, and up to 20 in a metal. Where both functionals give a crystal no moments and a gap of over 0.15 eV, and r²SCAN shows that the coarser mesh displaces its structure, that is corrected in the same way."}, "values": {"volume_Å3_per_atom": 20.41, "density_g_per_cm3": 5.56, "formation_energy_eV_per_atom": -3.487, "band_gap_eV": 4.46, "least_direct_gap_eV": 4.74, "magnetic_order": "none"}, "structure": {"cell": {"a": 4.091, "c": 7.04}, "sites": [["La", "2d", "1/3", "2/3", 0.2816], ["O", "2d", "1/3", "2/3", 0.6274], ["S", "1a", 0, 0, 0]], "relaxed_in": "B3LYP", "starting_structure": "a measured one from the Crystallography Open Database", "before_relaxation": {"space_group": "P-3m1", "cell": {"a": 4.049, "c": 6.939}, "sites": [["La", "2d", "1/3", "2/3", 0.2793], ["O", "2d", "1/3", "2/3", 0.6287], ["S", "1a", 0, 0, 0]]}}, "measured": ["Measured at an unlisted temperature: a = 4.049 Å and c = 6.939 Å (Morosin, Acta Crystallographica B 29, 2647, 1973; COD 2106402). The relaxed volume is 3.6% larger. In the measured cell, the relaxed fractional coordinates put every atom within 0.02 Å of its measured place."], "notes_on_the_results": {"notes": ["Relaxed La₂O₂S: space group P-3m1, 5 atoms in the primitive cell, 20.41 Å³ per atom, 5.56 g/cm³", "Neighbours: La has 4 O (1 at 2.43 and 3 at 2.45 Å) and 3 S at 3.08 Å. O has 4 La (1 at 2.43 and 3 at 2.45 Å). S has 6 La at 3.08 Å. The shortest La–La distance is 3.88 Å.", "Formation energy: −3.487 eV per atom, from double hcp La (space group P6_3/mmc), O₂ molecules and orthorhombic S₈ (space group Fddd).", "Magnetism: no moments.", "r²SCAN had relaxed the crystal to 19.87 Å³ per atom.", "Band gap (B3LYP): 4.46 eV, indirect, from A to K. The least direct gap is 4.74 eV, at Γ. On this structure r²SCAN's gap is 3.32 eV, and its least direct gap is 3.47 eV."]}, "run_times": {"this_calculation": ["r²SCAN single point, 4 runs (5 atoms): from 3 s (36 k-points) to 5 s (450 k-points) on 4 vCPUs (AMD EPYC), summing to 16 s.", "r²SCAN relaxation (5 atoms, 144 k-points, 6 steps): 5 s on 4 vCPUs (AMD EPYC).", "B3LYP relaxation (5 atoms, 36 k-points, 5 steps): 7 s on 16 vCPUs (AMD EPYC).", "r²SCAN single point with band energies, 2 runs (5 atoms, 144 k-points): 5 s (bands at 12 k-points) and 6 s (bands at 83 k-points) on 4 vCPUs.", "B3LYP single point with band energies (5 atoms, 75 k-points, bands at 3 k-points): 8 s on 16 vCPUs (AMD EPYC).", "Together these used 6.1 vCPU-minutes."]}}